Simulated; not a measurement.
{"formula": "Zn3Te2Se", "space_group": "Cc", "property": "point defect", "of": {"defect": "Se vacancy"}, "method": {"name": "DD-RSH-CAM supercell at one k-point, with the atoms held where r²SCAN+rVV10 left them after a search in PBEsol, and corrected for its size", "program": "VASP 6.6.1, with our DFT code for the band gap and the permittivities, and pydefect 0.10.1 for the correction", "known_error": "Seven anion vacancies' levels were 0.2 eV from measured ones on average."}, "notes": ["Charges from +2 to −4 were calculated, in a supercell of 48 atoms whose images lie 11.1 Å apart. There, at one mean-value k-point, away from Γ, VASP relaxed 20 defect structures with PBEsol, and then, with r²SCAN+rVV10, the best at each charge that the defect held. A relaxation stops, often at its first step in the second functional, once it is predicted to gain under 4 meV more in the first or 8 meV in the second, and that gain is counted. One that runs out of steps may have up to 50 meV left. The size correction (after Kumagai and Oba) uses a static permittivity of 10.1 to 10.2 by axis.", "VASP then ran DD-RSH-CAM on seven of the defect's structures and on the perfect cell, with the atoms held. Those are the states that were stable in r²SCAN or might become so, and the hybrid hasn't tested any other charge. The valence-band top is the perfect cell's highest level, moved by r²SCAN's step from its k-point to the true top, and the gap of 2.7 eV is DD-RSH-CAM's by our DFT code. These values leave out spin–orbit coupling, which narrows the ground state's gap by 0.21 eV. DD-RSH-CAM's share of exact exchange falls from 100% at short range to 14% at long range, which is the inverse of the crystal's electronic permittivity, and is half way between at 0.4 Å.", "Only the nearest neighbours are listed, so longer bonds may be left out.", "The remaining notes are on the crystal's structure and ground state.", "The gap in r²SCAN+rVV10 is typically 20 to 30% too narrow, by our tests.", "With spin–orbit coupling a gap in r²SCAN+rVV10 is usually too narrow, so it needn't be nearer the real one than the gap without."], "structure": {"cell": {"a": 7.269, "b": 12.589, "c": 7.265, "beta": 109.43}, "sites": [["Zn", "4a", 0, 0.0751, 0], ["Zn", "4a", 0.0044, 0.2396, 0.5187], ["Zn", "4a", 0.0268, 0.4165, 0.0199], ["Te", "4a", 0.3847, 0.0846, 0.1374], ["Te", "4a", 0.3854, 0.253, 0.6371], ["Se", "4a", 0.3853, 0.42, 0.1382]], "relaxed_in": "r²SCAN+rVV10", "starting_structure": "a calculated one from the Alexandria database"}, "values": {"host_band_gap_eV": 2.72, "stable_charges": [2, 0, -2], "further_charges_may_be_stable": true, "transition_levels": [{"charges": "+2/0", "above_valence_band_eV": 1.06, "below_conduction_band_eV": 1.66}, {"charges": "0/-2", "above_valence_band_eV": 1.95, "below_conduction_band_eV": 0.77}]}, "ground_state": {"method": "r²SCAN+rVV10", "program": "our DFT code", "energy_above_hull_meV_per_atom": 13, "magnetic_order": "none"}, "notes_on_the_results": {"notes": ["As the Fermi level rises through the gap, the defect's charge goes from +2 to 0, then −2. (+2/0) lies 1.06 eV above the valence-band top and 1.66 eV below the conduction-band bottom. It takes more than one electron at once (negative U), and there the charge +1 lies 0.40 eV higher. (0/−2) lies 1.95 eV above the valence-band top and 0.77 eV below the conduction-band bottom. It takes more than one electron at once, but there the charge −1 lies 0.09 eV higher, so near that a negative U isn't shown.", "Counting from the valence-band top, the study from r²SCAN+rVV10's energies, in HSE06's gap of 2.2 eV, has (+2/0) at 0.83 eV; (0/−2) at 1.56 eV. That puts (+2/0) 1.40 eV and (0/−2) 0.67 eV below HSE06's conduction-band bottom.", "At a charge of +2, its 4 nearest Zn (at first 2.47 Å away) move about 0.65 Å outwards. At a charge of 0, its 4 nearest Zn (at first 2.47 Å away) move by up to 0.6 Å outwards and 0.7 Å inwards. At a charge of −2, one Zn atom nearby moves 1.3 Å towards the site, and then has 1 Zn at 2.43 Å and 2 Te at 2.74 to 2.86 Å, while one other Zn atom moves 1.0 Å towards the site."]}, "run_times": {"this_property": ["Our DFT code, r²SCAN DFPT permittivity and Born charges with their ground state (12 atoms, 60 k-points, 5×5×5 k-mesh for the density and further k-points of its own for the field's response): 9.6 min on 4 vCPUs (Intel Xeon).", "Our DFT code, RPA@r²SCAN dielectric matrix at one q-point with its ground state (12 atoms, 3 k-points, 1,308 empty bands, 150 eV screening cutoff): 34 s on 16 vCPUs (AMD EPYC).", "Our DFT code, DD-RSH-CAM single point (12 atoms, 36 k-points): 96 s on 16 vCPUs (AMD EPYC).", "Our DFT code, DD-RSH-CAM's screened stand-in single point with band energies (12 atoms, 36 k-points, bands at 2 k-points): 3.1 min on 16 vCPUs (AMD EPYC).", "Our DFT code, r²SCAN single point, 2 runs (12 atoms): 22 s (5×5×5 k-mesh) and 29 s (36 k-points) on 4 vCPUs.", "Our DFT code, r²SCAN single point with band energies, 2 runs (12 atoms, 36 k-points): 11 s (bands at 83 k-points) and 11 s (bands at 19 k-points) on 16 vCPUs (AMD EPYC).", "Our DFT code, r²SCAN single point with band energies (12 atoms, 4×4×4 k-mesh, bands at 4 k-points): 25 s on 4 vCPUs (AMD EPYC).", "Our DFT code, HSE06 single point with band energies (12 atoms, 36 k-points, bands at 2 k-points): 2.5 min on 16 vCPUs (AMD EPYC).", "Our DFT code, r²SCAN DFPT Γ-point phonons, permittivity and Born charges with their ground state (12 atoms, 60 k-points, 5×5×5 k-mesh for the density and further k-points of its own for the field's response): 3.7 min on 16 vCPUs (AMD EPYC).", "pydefect, finite-size charge corrections, 28 runs: 1 to 4 s each on 4 vCPUs, summing to 70 s.", "Its runs, timed or not, include those on the perfect crystal, and the semilocal search for the defect's structures."]}}